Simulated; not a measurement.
{"formula": "Ni6RhZn", "space_group": "Fmmm", "property": "plasma frequency and Fermi velocity", "method": {"name": "r²SCAN", "program": "The DFT code and BoltzTraP2 26.3.1", "known_error": "In our tests on 28 metals, its plasma frequencies missed the measured ones by 13% in the median and were mostly too high, most of all in the magnets Fe and FeSn, at 1.7 and 2.6 times the measured."}, "notes": ["BoltzTraP2 interpolated the bands from 2735 irreducible k-points. The sums over the Fermi surface are at 300 K, without spin–orbit coupling. The plasma frequency is Drude's, unscreened. All electrons are taken to have one mean free path λ, which isn't calculated. Correlations that make electrons heavier are left out.", "These are the figures of the magnetic order that is given, and can change much with that order.", "The remaining notes are on the crystal's structure and ground state.", "r²SCAN can give a metal moments that are too large, or that the real one lacks, and can choose the wrong order."], "values": {"plasma_frequency_eV": 4.76, "rms_fermi_velocity_1e5_m_per_s": 3.44, "resistivity_times_mean_free_path_1e-16_ohm_m2": 9.9, "lowest_plasma_frequency_eV": 4.71, "highest_plasma_frequency_eV": 4.83, "resistivity_times_mean_free_path_along_best_axis_1e-16_ohm_m2": 8.95, "resistivity_times_mean_free_path_along_worst_axis_1e-16_ohm_m2": 11.3, "spin_polarisation_of_current_percent": 53}, "structure": {"cell": {"a": 5.034, "b": 7.088, "c": 10.124}, "sites": [["Ni", "8i", 0, 0, 0.2491], ["Ni", "16j", 0.25, 0.25, 0.1313], ["Rh", "4a", 0, 0, 0], ["Zn", "4b", 0, 0, 0.5]], "relaxed_in": "r²SCAN", "starting_structure": "a calculated one from the Alexandria database"}, "ground_state": {"method": "r²SCAN", "program": "dft", "energy_above_hull_meV_per_atom": 56, "magnetic_order": "ferromagnetic"}, "notes_on_the_results": {"notes": ["The plasma frequency is 4.83 eV along a, 4.74 along c and 4.71 along b, with a root mean square of 4.76.", "The resistivity times λ is 8.95 × 10⁻¹⁶ Ω m² along a, 9.74 along b and 11.3 along c, with a harmonic mean of 9.90.", "The mean plasma frequency is 4.16 eV for the majority spin and 2.31 eV for the minority spin, which add in squares. In these sums the two spins have 0.15 and 0.68 states per eV and atom, with root-mean-square velocities of 7.00 and 1.84 × 10⁵ m/s. With one relaxation time, the current's spin polarisation is 53%, in favour of the majority spin."]}, "run_times": {"this_property": ["r²SCAN single point with band energies, 13 runs (8 atoms, 1,024 k-points, spin-polarised): from 28 s (bands at 175 k-points) to 60 s (bands at 408 k-points) on 16 vCPUs (Intel Xeon), summing to 9.2 min.", "BoltzTraP2, band interpolation and Boltzmann transport, 4 runs (8 atoms): from 20 s (17 bands, 408 irreducible k-points) to 59 s (18 bands, 2,735 irreducible k-points) on 4 vCPUs (AMD EPYC), summing to 2.0 min.", "Together these used 2.6 vCPU-hours."]}}